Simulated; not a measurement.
{"formula": "Ag6BrCl5", "space_group": "P3m1", "property": "relaxed structure and formation energy", "method": {"name": "r²SCAN+rVV10", "program": "dft"}, "notes": ["The hull is built from a list of measured and predicted phases of these elements, in the same method. Most of those were relaxed by a learned potential and then loosely by DFT, which in a few left the potential's cell as it was.", "In our tests the cohesive energies of 22 transition metals missed by 0.4 eV per atom on average, and a compound carries its elements' errors in proportion.", "A label such as Ag1 counts that element's sites, in the structure's order.", "The formation energy is relative to fcc Ag, solid Br₂ and Cl₂ molecules.", "r²SCAN+rVV10 puts Cu's and Ag's filled d levels too high, so such a compound's gap is typically 1 to 2 eV too narrow, and can close."], "caution": "Some of these results are doubtful; see the notes after them.", "values": {"formation_energy_eV_per_atom": -0.553, "energy_above_hull_meV_per_atom": 81, "cohesive_energy_eV_per_atom": 2.81, "band_gap_eV": 1.41, "gap_is_direct": true, "least_direct_gap_eV": 1.41, "density_g_per_cm3": 5.05, "volume_Å3_per_atom": 24.8, "magnetic_order": "none", "dimensions_of_bonding": 3, "is_polar": true, "nearest_neighbours_Å": {"Ag–Cl": 2.58, "Ag–Br": 2.61}, "neighbours": {"Ag1 and Ag3": "4 Cl at 2.58 to 2.84 Å and 1 Br at 2.89 to 3.01 Å [AgCl₄Br trigonal bipyramid]", "Ag2": "5 Cl (3 at 2.58, 1 at 2.76 and 1 at 2.84 Å) [AgCl₅ trigonal bipyramid]", "Ag4 and Ag6": "4 Cl at 2.58 to 2.86 Å [AgCl₄, with angles of 89, 90 and 120°]", "Ag5": "3 Br at 2.61 Å and 2 Cl at 2.77 and 3.32 Å [AgBr₃Cl₂ trigonal bipyramid]", "Br": "5 Ag (3 at 2.61, 1 at 2.89 and 1 at 3.01 Å)", "Cl1 and Cl2": "5 Ag at 2.58 to 2.84 Å", "Cl3 and Cl5": "4 Ag at 2.58 to 2.83 Å", "Cl4": "5 Ag (3 at 2.58, 1 at 2.86 and 1 at 3.32 Å)"}, "shortest_distances_of_other_pairs_Å": {"Ag–Ag": 3.69}, "lowest_mixture_of_other_formulas": [{"formula": "AgCl", "space_group": "Fm-3m", "share_of_atoms": 0.833, "formation_energy_eV_per_atom": -0.673, "structure_is_from": "the Materials Project"}, {"formula": "AgBr", "space_group": "Fm-3m", "share_of_atoms": 0.167, "formation_energy_eV_per_atom": -0.436, "structure_is_from": "the Materials Project"}], "energy_above_that_mixture_meV_per_atom": 81}, "structure": {"cell": {"a": 4.475, "c": 17.155}, "sites": [["Ag", "1a", 0, 0, 0], ["Ag", "1a", 0, 0, 0.3263], ["Ag", "1a", 0, 0, 0.656], ["Ag", "1b", "1/3", "2/3", 0.1693], ["Ag", "1b", "1/3", "2/3", 0.8092], ["Ag", "1c", "2/3", "1/3", 0.4933], ["Br", "1a", 0, 0, 0.8313], ["Cl", "1a", 0, 0, 0.1657], ["Cl", "1a", 0, 0, 0.4921], ["Cl", "1b", "1/3", "2/3", 0.6477], ["Cl", "1b", "1/3", "2/3", 1.0029], ["Cl", "1c", "2/3", "1/3", 0.3283]], "relaxed_in": "r²SCAN+rVV10", "before_relaxation": {"source": "a calculated one, made by putting other elements into a structure from the Materials Project or the Crystallography Open Database and relaxing it with the learned potential PET-OMat", "space_group": "P3m1", "cell": {"a": 4.416, "c": 21.745}, "sites": [["Ag", "1a", 0, 0, 0], ["Ag", "1a", 0, 0, 0.3184], ["Ag", "1a", 0, 0, 0.6578], ["Ag", "1b", "1/3", "2/3", 0.1261], ["Ag", "1b", "1/3", "2/3", 0.754], ["Ag", "1c", "2/3", "1/3", 0.4447], ["Br", "1a", 0, 0, 0.7937], ["Cl", "1a", 0, 0, 0.1388], ["Cl", "1a", 0, 0, 0.4569], ["Cl", "1b", "1/3", "2/3", 0.6285], ["Cl", "1b", "1/3", "2/3", 0.9901], ["Cl", "1c", "2/3", "1/3", 0.3091]]}}, "notes_on_the_results": {"notes": ["DFT reaches this structure both by itself and after a learned potential has taken the relaxation's first steps. No distortion of lower symmetry was looked for, except any that an order of spins or orbitals brings, so the crystal may be unstable against one.", "The crystal's relaxation moved far from the starting structure.", "Through its 0 to 3 Br and 2 to 5 Cl, each Ag shares edges with 3 to 6 Ag, and corners with 7 to 11 Ag (Ag–Cl/Br–Ag 89 to 180°).", "The crystal's strongest bonds, judged by their lengths, formed layers before its relaxation, and now form a three-dimensional network. A bond that joins them, Ag–Cl, has shortened from 3.91 to 2.76 Å.", "Another structure of this formula, one from Alexandria in space group C2/m, lies 80 meV per atom below the crystal. That structure has a formation energy of −0.632 eV per atom and 21.3 Å³ per atom, and is listed with 12 atoms in its primitive cell. On its own mesh of k-points, that structure's gap is 1.4 eV in r²SCAN+rVV10.", "No moments survive from a start with parallel spins.", "The band gap is direct, at Γ."], "on_the_method": {"known_error": "On compounds with a large volume per atom in our tests, it missed measured formation enthalpies by 0.06 eV per atom and volumes by 1.7% on average. Its competing phases and elements may have used any of our builds. Put on one zero, their energies agreed within 0.13 meV per atom in nine of ten, but about one magnetic run in fifty ended in another state."}}, "run_times": {"relaxation_and_ground_state": ["The learned potential PET-MAD, first guess at the structure, which DFT may not use (12 atoms): 14 s on 4 vCPUs (AMD EPYC).", "r²SCAN+rVV10 single point, 3 runs (12 atoms): from 17 s to 22 s (both of those: 36 k-points, spin-polarised) on 4 vCPUs (Intel Xeon), summing to 60 s.", "r²SCAN+rVV10 relaxation, 3 runs (12 atoms): from 13 s (36 k-points, 2 steps) to 26 s (25 k-points, 11 steps) on 4 vCPUs (Intel Xeon), summing to 65 s.", "r²SCAN+rVV10 single point with band energies (12 atoms, 36 k-points, bands at 50 k-points): 8 s on 16 vCPUs (AMD EPYC).", "r²SCAN+rVV10 single point with band energies (12 atoms, 36 k-points, bands at 8 k-points): 10 s on 4 vCPUs (Intel Xeon).", "Together these used 12 vCPU-minutes."]}}